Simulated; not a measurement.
{"formula": "Nb5Ge3", "space_group": "I4/mcm", "property": "relaxed structure and ground state", "method": {"name": "BLYP", "program": "dft", "in_general": "The crystal is relaxed with density functional theory in a plane-wave PAW code, using BLYP, a GGA functional, with spin. DFT starts from a learned potential's guess (PET-MAD or PET-OMat) where that lies near the starting structure, and from the starting structure too where the guess goes far. A few collinear magnetic orders are tried wherever a moment survives, and the relaxation keeps the starting symmetry unless such an order lowers it. All this is at 0 K, for perfectly ordered crystals, without zero-point energy, spin–orbit coupling, a Hubbard U or long-range dispersion forces."}, "values": {"volume_Å3_per_atom": 17.59, "density_g_per_cm3": 8.05, "formation_energy_eV_per_atom": -0.307, "band_gap_eV": 0.0, "magnetic_order": "none"}, "structure": {"cell": {"a": 10.35, "c": 5.255}, "sites": [["Nb", "4b", 0, 0.5, 0.25], ["Nb", "16k", 0.0753, 0.2234, 0], ["Ge", "4a", 0, 0, 0.25], ["Ge", "8h", 0.1655, 0.6655, 0]], "relaxed_in": "BLYP", "starting_structure": "a calculated one from the Materials Project", "before_relaxation": {"space_group": "I4/mcm", "cell": {"a": 10.213, "c": 5.162}, "sites": [["Nb", "4b", 0, 0.5, 0.25], ["Nb", "16k", 0.0757, 0.2223, 0], ["Ge", "4a", 0, 0, 0.25], ["Ge", "8h", 0.1652, 0.6652, 0]]}}, "notes_on_the_results": {"notes": ["Relaxed Nb₅Ge₃: space group I4/mcm, 16 atoms in the primitive cell, 17.59 Å³ per atom, 8.05 g/cm³", "Neighbours: Nb1 has 10 Nb (2 at 2.63 and 8 at 3.24 Å) and 4 Ge at 2.76 Å. Nb2 has 6 Ge at 2.74 to 3.02 Å and 9 Nb at 2.95 to 3.45 Å. Ge1 has 2 Ge at 2.63 Å and 8 Nb at 2.77 Å. Ge2 has 10 Nb at 2.74 to 3.02 Å.", "Formation energy: −0.307 eV per atom, from bcc Nb (space group Im-3m) and Ge (space group Fd-3m).", "Magnetism: no moments. No lower state came from starting with parallel spins.", "Band gap (BLYP): none, so it is a metal. The density of states at the Fermi level, averaged over about 0.1 eV, is 0.51 per eV per atom."]}, "run_times": {"this_calculation": ["BLYP single point, 5 runs (16 atoms): from 7 s (45 k-points, spin-polarised) to 18 s (160 k-points, spin-polarised, light settings) on 4 vCPUs (AMD EPYC), summing to 60 s.", "BLYP relaxation (16 atoms, 160 k-points, 6 steps): 7 s on 16 vCPUs (AMD EPYC).", "BLYP single point with band energies (16 atoms, 160 k-points, bands at 129 k-points): 10 s on 16 vCPUs (AMD EPYC).", "Together these used 8.5 vCPU-minutes."]}}